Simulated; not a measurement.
{"formula": "Sr2MnWO6", "space_group": "P2_1/c", "property": "relaxed structure and formation energy", "method": {"name": "r²SCAN+U (U = 1.7 eV on Mn and 3 eV on W)", "program": "dft", "known_error": "On oxides and halides with a U in our tests, it missed measured formation enthalpies by 0.03 eV per atom and volumes by 1% on average. Its competing phases and elements may have used any of our builds. Put on one zero, their energies agreed within 0.13 meV per atom in nine of ten, but about one magnetic run in fifty ended in another state."}, "notes": ["A learned potential took the relaxation's first steps, and DFT finished it. No distortion of lower symmetry was looked for, except any that an order of spins or orbitals brings, so the crystal may be unstable against one.", "The values with spin–orbit coupling rest on a further run, with no atom moved and the spins started along c. All the others leave it out.", "The energies of the metals with a U, and of O₂, F₂ and Cl₂, each have a shift that is fitted to measured formation enthalpies.", "A label such as O1 counts that element's sites, in the structure's order.", "The formation energy is relative to fcc Sr (ferromagnetic in r²SCAN, unlike the real metal; the moments lower that metal by about 8 meV per Sr atom), Mn's fitted energy, W's fitted energy and O₂'s fitted energy.", "Its gap is called direct or indirect in the zone of the magnetic cell, which is twice as large as the crystal's primitive cell and folds its bands.", "The formation energy isn't corrected for spin–orbit coupling.", "In our tests on oxides of divalent Mn or Ni, the gap in r²SCAN with a U was mostly too narrow, by up to 1.8 eV.", "r²SCAN+U can choose the wrong magnetic order, or give one to a crystal that really has none."], "caution": "Some of these results are doubtful; see the notes after them.", "values": {"formation_energy_eV_per_atom": -2.785, "energy_above_hull_meV_per_atom": 0, "band_gap_eV": 2.25, "gap_is_direct": false, "least_direct_gap_eV": 2.27, "density_g_per_cm3": 6.53, "volume_Å3_per_atom": 12.97, "magnetic_order": "antiferromagnetic", "kind_of_order_is_decided_in_this_method": true, "net_moment_μB_per_formula_unit": 0.0, "band_gap_with_spin_orbit_eV": 2.2, "dimensions_of_bonding": 3, "is_polar": false, "nearest_neighbours_Å": {"W–O": 1.92, "Mn–O": 2.16, "Sr–O": 2.52}, "neighbours": {"Sr": "10 O at 2.52 to 3.19 Å [2 more O at 3.30 to 3.32 Å]", "Mn": "6 O (4 at 2.16 and 2 at 2.17 Å) [MnO₆ octahedron]", "W": "6 O (4 at 1.92 and 2 at 1.93 Å) [WO₆ octahedron]", "O1": "1 W at 1.92 Å, 1 Mn at 2.16 Å (W–O–Mn 159°) and 4 Sr (2 at 2.52 to 2.64 and 2 at 3.11 to 3.19 Å)", "O2": "1 W at 1.92 Å, 1 Mn at 2.16 Å (W–O–Mn 160°) and 3 Sr (1 at 2.54, 1 at 2.76 and 1 at 2.82 Å)", "O3": "1 W at 1.93 Å, 1 Mn at 2.17 Å (W–O–Mn 158°) and 3 Sr (1 at 2.54, 1 at 2.76 and 1 at 2.82 Å)"}, "shortest_distances_of_other_pairs_Å": {"Sr–Mn": 3.35, "Sr–W": 3.36, "Sr–Sr": 3.98}, "lowest_mixture_of_other_formulas": [{"formula": "Sr2WO5", "space_group": "C2/m", "share_of_atoms": 0.8, "formation_energy_eV_per_atom": -2.944, "structure_is_from": "our own calculations"}, {"formula": "MnO", "space_group": "Fm-3m", "share_of_atoms": 0.2, "formation_energy_eV_per_atom": -1.97, "structure_is_from": "the Materials Project"}], "energy_above_that_mixture_meV_per_atom": -36}, "measured": ["Measured at an unlisted temperature: a = 5.680 Å, b = 5.672 Å, c = 9.823 Å and β = 125.27° (Journal of Physics: Condensed Matter 14, 8817, 2002; COD 1532958). The relaxed volume is 0.4% larger. In the measured cell, the relaxed fractional coordinates put every atom within 0.07 Å of its measured place.", "The measured magnetic order is antiferromagnetic, at 10 K, by neutron diffraction, on a polycrystal (Azad et al., Journal of Magnetism and Magnetic Materials, 2001).", "The measured Néel temperature is 13 K, by magnetisation measurements, on a polycrystal (Azad et al., Journal of Magnetism and Magnetic Materials, 2001).", "The measured Weiss temperature is −71 K (quoted by Thompson et al., arXiv:1312.6553, 2013).", "A real order can be non-collinear, or repeat over a longer distance than any of the few arrangements that are calculated.", "Measured on Sr2MnWO6 (cubic, (NH4)3FeF6 type, Fm-3m): density 6.59 g/cm³ (calculated from lattice constant).", "Measured: volume 12.92 Å³/atom (diffraction)."], "structure": {"cell": {"a": 5.679, "b": 5.694, "c": 9.819, "beta": 125.24}, "sites": [["Sr", "4e", 0.2543, 0.028, 0.7495], ["Mn", "2a", 0, 0, 0], ["W", "2d", 0.5, 0, 0.5], ["O", "4e", 0.2006, 0.0135, 0.2648], ["O", "4e", 0.2665, 0.7041, 0.0325], ["O", "4e", 0.3332, 0.2323, 0.0347]], "relaxed_in": "r²SCAN+U (U = 1.7 eV on Mn and 3 eV on W)", "before_relaxation": {"source": "a measured one from the Crystallography Open Database", "space_group": "P2_1/c", "cell": {"a": 5.68, "b": 5.672, "c": 9.823, "beta": 125.27}, "sites": [["Sr", "4e", 0.256, 0.0185, 0.7544], ["Mn", "2a", 0, 0, 0], ["W", "2d", 0.5, 0, 0.5], ["O", "4e", 0.2086, 0.0082, 0.2641], ["O", "4e", 0.266, 0.7092, 0.0293], ["O", "4e", 0.3253, 0.2302, 0.0283]]}}, "notes_on_the_results": {"notes": ["The hull is built from a list of measured and predicted phases of these elements, in the same method. Most of those were relaxed by a learned potential and then loosely by DFT, which in a few left the potential's cell as it was. Where a further search of such a phase's structure and magnetic order ended lower and lowers the hull, that result counts.", "Through its 10 O, Sr shares faces with 2 Sr, 2 Mn and 2 W, edges with 4 Sr, 2 Mn and 2 W, and corners with 8 Sr. Through its 6 O, Mn shares faces with 4 Sr, edges with 4 Sr, and corners with 6 W. Through its 6 O, W shares faces with 4 Sr, edges with 4 Sr, and corners with 6 Mn.", "Another structure of this formula, one from the Materials Project in space group Fm-3m, lies 28 meV per atom above the crystal.", "The relaxed crystal is itself among the listed phases, one from the Materials Project, and the Materials Project or the COD lists a sample in its space group.", "In rougher runs, whose k-points may differ, another magnetic order lies only 2.7 meV per Mn above the one that is given, and has a gap in r²SCAN+U that is about 0.4 eV narrower.", "Occupations of the d shells' natural orbitals, out of 1 for each spin, with U = 1.7 eV on Mn and 3 eV on W: Mn, majority 0.99 × 3, 0.98 × 2 and minority 0.09 × 2, 0.04, 0.03 × 2; W, 0.40 × 2, 0.35 × 2, 0.34 in both spins."]}, "run_times": {"relaxation_and_ground_state": ["r²SCAN+U single point, 4 runs (20 atoms, spin-polarised): from 12 s (36 k-points, light settings) to 19 s (36 k-points) on 4 vCPUs (AMD EPYC), summing to 57 s.", "r²SCAN+U single point, 10 runs (spin-polarised): from 10 s (20 atoms, 36 k-points, light settings) to 47 s (40 atoms, 80 k-points) on 16 vCPUs, summing to 3.4 min.", "r²SCAN+U relaxation (20 atoms, 36 k-points, spin-polarised, 5 steps): 9 s on 16 vCPUs (AMD EPYC).", "r²SCAN+U single point with band energies, 3 runs (40 atoms, spin-polarised): from 23 s (12 k-points, bands at 12 k-points) to 81 s (80 k-points, bands at 72 k-points) on 16 vCPUs (AMD EPYC), summing to 2.4 min.", "r²SCAN+U+SOC single point with band energies (40 atoms, 12 k-points, bands at 12 k-points): 6.7 min on 16 vCPUs (AMD EPYC).", "Together these used 3.4 vCPU-hours."]}}